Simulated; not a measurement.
{"material": "amorphous SiO₂/largely crystalline HfO₂ with an oxide layer of 75% Mg and 25% Li", "family": "dipole layers between amorphous silica and largely crystalline hafnia", "design": {"dopant": "Mg", "codopant": "Li", "share": 25}, "added_cations_1e14_per_cm2": {"Li": 1.81, "Mg": 5.44}, "method": "Learned potentials made this structure. NEP89 quenched the two films, and PET-MAD relaxed them, and then, with every mass set to 25 u, melted the middle of the stack at 5000 K, held it at 3200 K for 4.5 ps, cooled it to 1400 K in 9 ps and then to 100 K, and relaxed it. r²SCAN at 500 eV (PAW, Γ point, dipole correction) then relaxed it for up to 12 steps, towards 0.12 eV/Å. Atoms tagged 0 stayed where the potentials put them, and those tagged 2 moved as one body. The undoped stacks' and crystalline oxides' values were calculated beforehand in the DFT code, with the same PAW files. A threshold shift is the vacuum step of a blank, which is the same stack with a layer of HfO₂, less this stack's.", "check_against_measurements": "This method missed its check: for six elements, differences between mean shifts were 0.32 V off, where 0.25 was allowed and predicting no change gives 0.44. That supports a large change's direction, and not its size. The other quantities are unchecked. No measured shift was compared for Li.", "limits": "There is no silicon channel, gate metal or fixed charge, and the layer was put at the interface by hand. The potentials have no explicit long-range electrostatics. PET-MAD's energies favour large dipoles more than r²SCAN's do, so it probably exaggerates differences between layers. The slab's free faces can set its gap. The melt's height is fixed by an assumed volume for each oxide, which the added thickness mostly repeats.", "note": "This is one small glass. Its step scatters from glass to glass by 0.6 to 1.2 V, depending on the layer, so only the mean of many is a prediction. A state's shares are as the DFT code divides it among the atoms, and another division would give other shares.", "zero_of_the_shifts": "The blank only adds HfO₂ to HfO₂, which should shift nothing, yet its vacuum step lies 0.26 ± 0.05 V from that of the stack with no layer, for an unknown cause. So the zero of these shifts is unsure by about that much, and those from the blank were mostly more negative than the measured ones.", "threshold_shift_of_all_cells_V": {"mean": -0.521, "standard_error": 0.086, "cells": 126, "mean_from_the_stack_with_no_layer": -0.262}, "r2SCAN": {"vacuum_step_hafnia_less_silica_eV": -0.784, "slab_gap_eV": 4.243, "highest_filled_state_shares": {"Si": 0.0, "O": 0.94, "Hf": 0.05, "Mg": 0.01, "Li": 0.0}, "lowest_empty_state_shares": {"Si": 0.0, "O": 0.4, "Hf": 0.6, "Mg": 0.0, "Li": 0.0}, "threshold_shift_V": -1.521, "largest_force_left_eV_per_angstrom": 0.064, "dopants": {"Li": {"effective_coordination_number": 2.89, "oxygen_bond_angstrom": 1.939, "share_of_its_oxygens_on_Si": 0.5, "share_of_its_oxygens_on_Hf": 0.5}, "Mg": {"effective_coordination_number": 4.26, "oxygen_bond_angstrom": 2.031, "share_of_its_oxygens_on_Si": 0.3, "share_of_its_oxygens_on_Hf": 0.8}}, "Si_O_Si_bridges": 41, "oxygens_on_one_Si": 14, "O_O_bonds": 0}, "structure_from_the_learned_potentials": {"cell_angstrom": [10.5, 10.5, 28.0], "elements": "Si O Si Si Si O O Si O O Si O O O O O Si O Si O O O O Si O Si Si O O O O Si O O O Si Si Si O O O Si Si Si Si O Si O O O O O O Si O O Si O O O O O O O O O Si O O Si O O Hf Hf O O O O Hf O Hf O O O O O O O Hf O O O O Hf Hf O O O Hf Hf O O Hf Hf O O O Hf O O O O O O O Hf Hf O Hf O O O O O O O O Hf O Hf O Hf Hf O O Hf O Hf O Hf O Hf Hf O O O Mg Mg O Li O Li O Mg Mg Mg O O Mg", "tags": "000101000001100001110101011000110100001110110110101011000011010011101011212221211122111211212222122122212211221122212211112211121211211221221111111111111111111", "positions_angstrom": [[4.517, 4.554, 6.352], [3.075, 4.313, 7.045], [4.161, 9.939, 6.369], [5.616, 5.02, 13.997], [8.043, 7.101, 6.434], [5.765, 1.52, 12.265], [4.951, 3.144, 5.695], [3.866, 0.668, 8.85], [1.1, 3.578, 8.712], [8.564, 9.489, 8.8], [5.426, 1.963, 6.712], [7.718, 0.004, 11.058], [9.587, 4.641, 15.722], [9.339, 2.092, 8.44], [1.422, 2.11, 6.604], [8.844, 5.83, 5.838], [1.598, 0.598, 7.185], [3.676, 9.673, 13.381], [3.243, 0.676, 13.838], [7.931, 7.81, 10.618], [9.036, 8.365, 6.496], [5.629, 5.766, 9.795], [6.899, 2.22, 7.278], [9.763, 3.247, 14.954], [2.257, 0.732, 8.664], [7.892, 6.92, 11.984], [8.605, 9.278, 10.429], [7.51, 6.721, 7.932], [4.508, 1.939, 8.066], [8.569, 0.456, 6.543], [1.159, 7.056, 11.781], [2.388, 6.224, 12.485], [5.689, 4.797, 7.459], [1.864, 0.267, 14.61], [2.621, 10.382, 6.15], [6.006, 6.187, 8.231], [9.541, 4.578, 6.554], [8.461, 1.982, 7.059], [4.212, 0.771, 10.398], [8.146, 5.32, 11.689], [1.852, 4.787, 12.988], [9.264, 9.726, 7.333], [4.775, 5.034, 10.996], [0.047, 8.08, 12.427], [1.624, 3.633, 7.159], [0.709, 8.57, 13.8], [7.377, 1.248, 12.058], [5.227, 0.574, 5.897], [5.602, 4.976, 12.387], [0.638, 4.596, 6.294], [6.459, 1.41, 16.308], [5.017, 7.252, 7.51], [3.16, 1.784, 12.587], [4.412, 1.941, 11.499], [9.304, 4.631, 8.187], [4.519, 5.859, 5.361], [5.155, 7.275, 5.884], [0.322, 10.137, 7.378], [6.538, 7.377, 12.718], [4.132, 1.43, 14.944], [6.736, 7.377, 5.5], [4.248, 4.265, 14.517], [4.384, 8.617, 5.462], [4.37, 9.854, 8.008], [0.735, 2.55, 14.884], [10.005, 3.703, 10.695], [8.798, 3.854, 11.882], [8.979, 3.137, 6.037], [3.434, 5.91, 11.232], [10.008, 3.449, 9.072], [4.358, 3.429, 10.812], [9.388, 3.536, 13.347], [3.703, 2.953, 21.119], [1.928, 7.126, 18.392], [8.947, 1.542, 20.634], [3.706, 1.581, 22.593], [1.956, 4.071, 20.817], [2.166, 6.941, 16.338], [0.205, 2.957, 21.114], [7.046, 2.9, 19.012], [7.734, 0.299, 15.26], [0.04, 8.001, 18.933], [5.452, 1.543, 20.633], [3.701, 6.841, 22.564], [10.145, 0.359, 18.085], [8.93, 7.186, 16.977], [4.663, 10.411, 17.964], [1.958, 9.328, 20.805], [5.617, 4.756, 18.651], [5.317, 6.553, 17.548], [7.204, 4.402, 22.638], [0.59, 5.466, 18.258], [3.7, 4.399, 22.639], [0.207, 8.211, 21.085], [5.452, 5.549, 22.203], [8.952, 4.068, 20.822], [9.411, 9.898, 15.903], [3.71, 9.637, 22.623], [8.957, 0.287, 22.211], [8.908, 1.885, 18.51], [5.452, 4.069, 20.827], [0.206, 4.402, 22.632], [7.207, 8.208, 21.089], [3.866, 5.631, 16.277], [0.203, 6.841, 22.557], [5.449, 6.796, 20.611], [3.832, 3.082, 19.053], [8.79, 9.214, 17.78], [5.461, 9.326, 20.808], [1.956, 6.801, 20.607], [8.111, 1.07, 13.465], [7.312, 8.126, 19.008], [7.201, 1.583, 22.595], [0.208, 9.639, 22.623], [0.206, 1.582, 22.584], [9.24, 6.191, 18.614], [3.708, 8.209, 21.087], [7.201, 6.842, 22.566], [2.25, 8.659, 15.069], [6.248, 9.819, 14.315], [2.295, 4.267, 16.298], [7.561, 5.194, 18.126], [8.948, 6.798, 20.608], [7.21, 9.638, 22.629], [3.153, 7.097, 13.654], [5.102, 4.062, 16.946], [1.684, 9.514, 16.842], [1.955, 5.549, 22.196], [3.528, 8.286, 18.935], [7.201, 2.955, 21.12], [0.113, 2.974, 18.994], [5.563, 8.49, 18.018], [8.954, 5.549, 22.198], [9.183, 7.314, 12.885], [7.683, 0.311, 18.549], [5.459, 0.287, 22.212], [1.96, 1.545, 20.632], [2.028, 3.603, 18.226], [8.956, 9.326, 20.806], [1.959, 0.287, 22.209], [1.954, 1.692, 17.423], [0.606, 0.784, 16.222], [5.164, 8.27, 13.894], [9.147, 2.046, 16.023], [10.042, 9.158, 11.249], [6.933, 9.205, 16.692], [5.488, 2.839, 15.475], [5.042, 0.014, 16.009], [4.268, 8.646, 15.771], [1.342, 3.888, 11.427], [3.229, 5.486, 18.36], [0.677, 5.507, 16.211], [6.849, 4.271, 14.708], [2.71, 0.004, 18.309], [7.855, 5.527, 16.059], [5.892, 1.295, 18.6], [5.451, 6.408, 14.87], [7.817, 2.672, 11.389], [2.385, 3.544, 14.424]]}, "structure_after_r2SCAN": {"cell_angstrom": [10.5, 10.5, 28.0], "elements": "Si O Si Si Si O O Si O O Si O O O O O Si O Si O O O O Si O Si Si O O O O Si O O O Si Si Si O O O Si Si Si Si O Si O O O O O O Si O O Si O O O O O O O O O Si O O Si O O Hf Hf O O O O Hf O Hf O O O O O O O Hf O O O O Hf Hf O O O Hf Hf O O Hf Hf O O O Hf O O O O O O O Hf Hf O Hf O O O O O O O O Hf O Hf O Hf Hf O O Hf O Hf O Hf O Hf Hf O O O Mg Mg O Li O Li O Mg Mg Mg O O Mg", "tags": "000101000001100001110101011000110100001110110110101011000011010011101011212221211122111211212222122122212211221122212211112211121211211221221111111111111111111", "positions_angstrom": [[4.517, 4.554, 6.352], [3.075, 4.313, 7.045], [4.161, 9.939, 6.369], [5.586, 5.144, 13.823], [8.043, 7.101, 6.434], [5.724, 1.678, 12.217], [4.951, 3.144, 5.695], [3.866, 0.668, 8.85], [1.1, 3.578, 8.712], [8.564, 9.489, 8.8], [5.426, 1.963, 6.712], [7.571, 0.02, 10.982], [9.559, 4.781, 15.566], [9.339, 2.092, 8.44], [1.422, 2.11, 6.604], [8.844, 5.83, 5.838], [1.598, 0.598, 7.185], [3.615, 9.792, 13.186], [3.128, 0.781, 13.626], [7.884, 7.824, 10.527], [9.036, 8.365, 6.496], [5.617, 5.823, 9.76], [6.899, 2.22, 7.278], [9.71, 3.366, 14.838], [2.257, 0.732, 8.664], [7.852, 6.909, 11.866], [8.518, 9.31, 10.41], [7.51, 6.721, 7.932], [4.508, 1.939, 8.066], [8.569, 0.456, 6.543], [1.104, 7.141, 11.613], [2.33, 6.3, 12.31], [5.689, 4.797, 7.459], [1.742, 0.357, 14.349], [2.621, 10.382, 6.15], [6.006, 6.187, 8.231], [9.541, 4.578, 6.554], [8.461, 1.982, 7.059], [4.254, 0.772, 10.379], [8.083, 5.324, 11.521], [1.788, 4.882, 12.857], [9.264, 9.726, 7.333], [4.7, 5.071, 10.874], [-0.019, 8.097, 12.325], [1.624, 3.633, 7.159], [0.634, 8.577, 13.694], [7.315, 1.306, 11.957], [5.227, 0.574, 5.897], [5.549, 5.025, 12.229], [0.638, 4.596, 6.294], [6.363, 1.538, 16.052], [5.017, 7.252, 7.51], [3.061, 1.903, 12.387], [4.387, 2.028, 11.394], [9.304, 4.631, 8.187], [4.519, 5.859, 5.361], [5.155, 7.275, 5.884], [0.322, 10.137, 7.378], [6.515, 7.392, 12.6], [3.99, 1.566, 14.734], [6.736, 7.377, 5.5], [4.212, 4.386, 14.317], [4.384, 8.617, 5.462], [4.37, 9.854, 8.008], [0.677, 2.663, 14.736], [10.008, 3.707, 10.677], [8.736, 3.875, 11.78], [8.979, 3.137, 6.037], [3.348, 5.933, 11.052], [10.008, 3.449, 9.072], [4.319, 3.473, 10.638], [9.296, 3.597, 13.249], [3.694, 3.102, 20.825], [1.908, 7.278, 18.131], [8.938, 1.691, 20.34], [3.697, 1.73, 22.299], [1.947, 4.22, 20.523], [2.135, 7.06, 16.084], [0.196, 3.105, 20.82], [7.033, 3.052, 18.722], [7.668, 0.38, 15.109], [0.013, 8.158, 18.646], [5.443, 1.691, 20.339], [3.692, 6.99, 22.27], [10.16, 0.487, 17.899], [8.921, 7.332, 16.71], [4.644, 10.551, 17.702], [1.95, 9.477, 20.511], [5.606, 4.9, 18.4], [5.307, 6.693, 17.305], [7.195, 4.55, 22.343], [0.592, 5.618, 18.004], [3.692, 4.548, 22.345], [0.198, 8.36, 20.791], [5.443, 5.698, 21.909], [8.943, 4.217, 20.528], [9.408, 10.05, 15.702], [3.701, 9.786, 22.329], [8.948, 0.435, 21.917], [8.896, 2.04, 18.202], [5.443, 4.218, 20.533], [0.197, 4.55, 22.338], [7.198, 8.356, 20.795], [3.842, 5.769, 16.06], [0.194, 6.99, 22.263], [5.44, 6.945, 20.317], [3.835, 3.23, 18.771], [8.814, 9.347, 17.567], [5.452, 9.474, 20.514], [1.947, 6.95, 20.313], [8.112, 1.142, 13.321], [7.299, 8.28, 18.725], [7.192, 1.732, 22.3], [0.199, 9.788, 22.329], [0.197, 1.731, 22.29], [9.232, 6.32, 18.332], [3.699, 8.357, 20.793], [7.192, 6.99, 22.272], [2.217, 8.759, 14.86], [6.187, 9.955, 14.062], [2.265, 4.398, 16.084], [7.548, 5.354, 17.871], [8.939, 6.946, 20.314], [7.202, 9.787, 22.334], [3.132, 7.206, 13.422], [5.088, 4.207, 16.701], [1.696, 9.645, 16.624], [1.946, 5.698, 21.902], [3.511, 8.437, 18.654], [7.192, 3.104, 20.826], [0.086, 3.138, 18.702], [5.543, 8.629, 17.738], [8.945, 5.698, 21.904], [9.154, 7.263, 12.764], [7.67, 0.466, 18.206], [5.45, 0.436, 21.918], [1.951, 1.694, 20.338], [2.01, 3.744, 17.99], [8.947, 9.475, 20.512], [1.95, 0.436, 21.915], [1.948, 1.823, 17.202], [0.592, 0.898, 16.037], [5.127, 8.385, 13.688], [9.086, 2.202, 15.926], [9.94, 9.23, 11.236], [6.912, 9.319, 16.411], [5.409, 2.965, 15.243], [4.954, 0.154, 15.75], [4.254, 8.751, 15.554], [1.328, 3.83, 11.4], [3.217, 5.643, 18.109], [0.675, 5.642, 15.972], [6.831, 4.407, 14.507], [2.703, 0.142, 18.104], [7.823, 5.7, 15.83], [5.872, 1.459, 18.282], [5.407, 6.53, 14.684], [7.786, 2.692, 11.229], [2.353, 3.628, 14.276]]}, "run_times": ["melt and quench of 2 cells with the learned potential PET-MAD, 64 runs (159 atoms): 2,486 to 4,878 s each on 4 vCPUs (AMD EPYC, Intel Xeon).", "r²SCAN relaxation, 127 runs (159 atoms): 87 to 1,360 s each on 16 vCPUs (AMD EPYC, Intel Xeon).", "HSE06 single point, 4 runs (159 atoms): 569 to 758 s each on 16 vCPUs (Intel Xeon)."]}